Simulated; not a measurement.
{"step": "cyclo[CH(O)CHCH2CHCHCH]* + O* → cyclo[CCH(O)CHCH2CHCH]* + OH*", "face": "Ir(211)", "about": "Part of a network of reactions for the thermal atomic layer deposition of Ir on itself. The slab was cut from the crystal at rev-vdW-DF2's lattice (a = 3.859 Å), and is 8.5 Å thick, with its lowest 50% of atoms held. It has (111) terraces three atoms wide, between (100) steps. In rev-vdW-DF2's tests of this slab with Cl, CO and an adatom, a finer k-mesh than the energies' moved an energy of adsorption by up to 0.008 eV (0.4%), a wider cell (where the site was the same) by 0.009 eV (0.5%), and more held layers by 0.02 eV (1.2%), where the percentages are of those energies' mean size.", "method": "Plane-wave PAW DFT in our DFT code. rev-vdW-DF2 made the structures and vibrations, from starts that learned potentials proposed, and r²SCAN+rVV10, optB88-vdW and RPBE are single points on those structures. optB88-vdW is close kin to rev-vdW-DF2, so their agreement shows little, and RPBE has no dispersion, so it binds large fragments too weakly. A star marks what is adsorbed. Each fragment is alone in its cell on a clean face, where a film that grows is crowded and rough. Energies are electronic, with no zero-point energy unless they say so. The slab is Ir72, with its lowest 36 atoms held, in a cell of 1.09 nm² by 25 Å, with a dipole correction. Its k-mesh is 2×2 shifted for structures and 3×3 shifted for energies, which are extrapolated from a Gaussian smearing of 0.2 eV. Each energy had a search for lower electronic states. rev-vdW-DF2's also tested for a magnet, and the other methods have spin only where it found one. Wavenumbers are with the slab held still, so by the reduced mass the stretch of a bond to one of its atoms is too low, by up to about half where that atom is much the lighter. Reactants and products are each at their lowest found, and apart, from runs that aren't among those timed here. Atoms count as bonded within 1.22 times the sum of their covalent radii plus 0.1 Å, and hollows of different stacking aren't told apart.", "search": "The learned potential PET-MAD began 18 scans and 40 guesses with the bonds half made, and refined the lowest, which it also tried at 24 other places. Another learned potential climbed from 32 copies of the lowest tops. DFT tried 3 of the lowest paths, and a lower one may exist. Moves between sites and conformers are taken to be faster than the step. One calculator jumped between all these structures, which is the likely cause of any warning on its trajectory's energy.", "known_errors": ["Against 15 barriers of small molecules on Ru, Rh, Ir and NiAl, derived from measurements (three are those of functionals that match molecular beams, one of them RPBE), the mean absolute error was 0.41 eV (46% of the mean size) in rev-vdW-DF2, 0.50 (55%) in r²SCAN+rVV10, 0.35 (39%) in optB88-vdW and 0.16 (18%) in RPBE. On average rev-vdW-DF2 put the 7 from the gas 0.56 eV (77%) too low, the 5 splittings on the surface 0.29 eV (31%) too low and the 3 recombinations 0.28 eV (22%) too high. In rev-vdW-DF2, 29 differences between them of over 0.2 eV (0.87 on average) were 58% off, and 86% had the right sign. So rev-vdW-DF2 missed our pass mark (0.2 eV and 25%, with differences under 50% off and 85% right in sign). RPBE met it. Trends between faces are barely tested. No measured case had a halogen, a precursor or a large ligand, or was on Mo or a silicide.", "A random 162 steps were searched again on PET-MAD alone, about three times as hard and from another seed. In rev-vdW-DF2 its top was over 0.1 eV lower (about 14% of a typical barrier) in 24, and that much higher in 11. Only 10 of the lower ones were converged saddles that lead to the products, and those were at most 0.5 eV lower.", "As a test of the program alone, VASP made r²SCAN+rVV10 single points on the same structures for 1099 steps of smaller fragments without spin. Its barriers differed from our DFT code's by a mean 0.004 eV (0.6% of their mean size), and by at most 0.03."], "outcome": "The top is a saddle that was converged on DFT's forces, with a negative curvature along its mode. DFT relaxations from its two sides gave the structures before and after it. Those could stop at 0.05 eV/Å, so either may be a shelf and no true minimum.", "top_above_the_reactants_eV": {"rev-vdW-DF2": 1.61, "r²SCAN+rVV10": 1.74, "optB88-vdW": 1.63, "RPBE": 1.55, "range": "0.19 eV, 12% of their mean size (0.13 eV without RPBE)"}, "reaction_energy_eV": {"rev-vdW-DF2": 0.37, "r²SCAN+rVV10": 0.2, "optB88-vdW": 0.49, "RPBE": 0.84, "range": "0.64 eV, 135% of their mean size (0.29 eV without RPBE)", "signs": "agree"}, "rates": {"about": "By transition-state theory, at kT/h over the highest in free energy of the top and the two sides, with no tunnelling, diffusion or count of equivalent paths. Where two fragments meet, a constant is per site, and is to be multiplied by both coverages. The adsorbate's atoms vibrate harmonically on a rigid slab, with imaginary modes and those under 50 cm⁻¹ raised to that, which understates the entropy of what is loosely bound.", "°C": [200, 300, 400], "forward": {"rev-vdW-DF2_zero_point_change_to_the_top_eV": -0.16, "rev-vdW-DF2_prefactor_over_the_top_at_300_°C_per_s": "9.4e+12", "log10_rate_constant_per_s": {"rev-vdW-DF2": [-2.5, 0.3, 2.2], "r²SCAN+rVV10": [-3.9, -0.9, 1.2], "optB88-vdW": [-2.7, 0.1, 2.0], "RPBE": [-1.9, 0.8, 2.6], "range": [2.0, 1.7, 1.4], "range_without_RPBE": [1.4, 1.2, 1.0]}}, "backward": {"rev-vdW-DF2_zero_point_change_to_the_top_eV": -0.15, "rev-vdW-DF2_prefactor_over_the_top_at_300_°C_per_s": "7.6e+12", "log10_rate_constant_per_s": {"rev-vdW-DF2": [1.3, 3.4, 4.8], "r²SCAN+rVV10": [-1.9, 0.7, 2.6], "optB88-vdW": [2.3, 4.2, 5.5], "RPBE": [6.9, 8.0, 8.7], "range": [8.8, 7.3, 6.1], "range_without_RPBE": [4.2, 3.5, 2.9]}}}, "in_rev-vdW-DF2": {"apart": {"cyclo[CH(O)CHCH2CHCHCH]*": "O to 1 Ir; C to 1 Ir (×4)", "O*": "O to 2 Ir", "OH*": "O to 2 Ir", "cyclo[CCH(O)CHCH2CHCH]*": "O to 2 Ir; C to 2 Ir; C to 1 Ir (×3)"}, "along_the_path": {"before": {"eV_against_the_top_on_the_structures_mesh": -0.95, "parting_C4–H5_Å": 1.1, "forming_H5–O15_Å": 2.39, "bonded": "O to 1 Ir (×2); C to 1 Ir (×4)"}, "top": {"eV_against_the_top_on_the_structures_mesh": 0.0, "parting_C4–H5_Å": 1.48, "forming_H5–O15_Å": 1.14, "bonded": "O to 1 Ir (×2); C to 1 Ir (×4)"}, "after": {"eV_against_the_top_on_the_structures_mesh": -0.31, "parting_C4–H5_Å": 2.87, "forming_H5–O15_Å": 0.98, "bonded": "O to 1 Ir (×2); C to 1 Ir (×4)"}}, "at_the_top": {"bonds_to_the_slab_Å": {"O1–Ir(s)": [1.99], "C4–Ir(s)": [2.0], "C6–Ir(s)": [2.33], "C8–Ir(s)": [2.12], "C13–Ir(s)": [2.13], "O15–Ir(s)": [1.86]}, "own_bonds_Å": {"O1–C2": 1.4, "C2–C4": 1.52, "C4–C6": 1.43, "C6–C8": 1.47, "C8–C10": 1.52, "C2–C13": 1.56, "C10–C13": 1.52, "H5–O15": 1.14}, "bader_charge_e": -1.07, "bader_charges_e": {"O1": -0.92, "C2": 0.55, "C4": -0.27, "C6": -0.1, "C8": -0.1, "C10": 0.04, "C13": -0.11, "O15": -0.81}, "work_function_eV": {"clean": 5.53, "with_it": 5.07}, "d_band_centre_of_the_bonded_atoms_when_clean_eV": -2.05, "largest_move_of_a_slab_atom_Å": 0.16, "wavenumbers_cm-1": "1059i 125 130 161 180 300 331 354 412 417 477 479 504 577 579 649 723 778 800 817 842 892 926 950 961 1004 1014 1024 1054 1134 1145 1205 1212 1231 1257 1275 1304 1339 1400 2837 2847 2915 2930 2996 3064", "structure_Å": "O1 0.00 0.00 1.28; C2 -0.47 1.11 1.98; H3 -0.60 0.78 3.03; C4 0.46 2.32 1.91; H5 1.85 1.87 2.16; C6 0.01 3.66 2.09; H7 0.70 4.44 2.42; C8 -1.43 3.98 2.09; H9 -1.69 4.85 2.72; C10 -2.35 2.78 2.26; H11 -2.38 2.50 3.33; H12 -3.39 3.04 1.97; C13 -1.86 1.59 1.44; H14 -2.55 0.73 1.52; O15 2.87 1.40 1.95; Ir(s) 0.48 0.31 -0.63; Ir(s) 0.82 2.92 0.04; Ir(s) -1.34 4.63 0.08; Ir(s) -1.66 2.04 -0.63; Ir(s) 3.01 1.14 0.12"}}, "run_times": ["a search for a fragment's poses with the learned potential PET-MAD (86 atoms): 806 s on 16 vCPUs (Intel Xeon).", "a search for a step's saddles with the learned potential PET-MAD (87 atoms): 3,212 s on 16 vCPUs (Intel Xeon).", "rev-vdW-DF2 search for a saddle and its ends in our DFT code, with the learned potential PET-MAD choosing the steps, 2 runs (87 atoms): 514 to 1,172 s each on 16 vCPUs (Intel Xeon).", "rev-vdW-DF2 relaxation of a slab in our DFT code (72 atoms): 37 s on 16 vCPUs (AMD EPYC).", "rev-vdW-DF2 single point on a slab in our DFT code, with a search for lower electronic states, 3 runs (72 to 87 atoms): 23 to 379 s each on 16 vCPUs (AMD EPYC).", "r²SCAN+rVV10 single point on a slab in our DFT code, with a search for lower electronic states, 2 runs (72 to 87 atoms): 120 to 256 s each on 16 vCPUs (AMD EPYC).", "optB88-vdW single point on a slab in our DFT code, with a search for lower electronic states, 2 runs (72 to 87 atoms): 48 to 57 s each on 16 vCPUs (AMD EPYC).", "RPBE single point on a slab in our DFT code, with a search for lower electronic states, 2 runs (72 to 87 atoms): 37 to 85 s each on 16 vCPUs (AMD EPYC, Intel Xeon).", "searches for saddles and their ends with a learned potential, and not DFT (87 atoms): 23 s on one shared H100.", "rev-vdW-DF2 force constants of an adsorbate by finite differences in our DFT code, 3 runs (87 atoms): 741 to 908 s each on 16 vCPUs (Intel Xeon)."]}